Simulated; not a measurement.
{"formula": "LaPtH5", "space_group": "C2/c", "property": "band gap", "method": {"name": "HSE06, without phonons or spin–orbit coupling, but for the values that name the coupling", "program": "dft", "known_error": "In our tests HSE06 closed several narrow gaps, of up to 0.3 eV, and an optical one of 0.75 eV. A zero can also be false where the real crystal has a lower symmetry."}, "values": {"band_gap_eV": 0.0, "band_gap_with_spin_orbit_eV": 0.0}, "structure": {"cell": {"a": 8.203, "b": 4.73, "c": 8.193, "beta": 111.32}, "sites": [["La", "4c", 0.25, 0.25, 0], ["Pt", "4e", 0, 0.2513, 0.25], ["H", "4e", 0, 0.6258, 0.25], ["H", "8f", 0.0477, 0.2306, 0.4624], ["H", "8f", 0.2121, 0.2284, 0.2974]], "relaxed_in": "r²SCAN", "starting_structure": "a guess, made by putting other elements into another crystal's structure, and relaxing or resizing it with learned potentials"}, "ground_state": {"method": "r²SCAN", "program": "dft", "energy_above_hull_meV_per_atom": 0, "band_gap_eV": 0.0, "band_gap_with_spin_orbit_eV": 0.0, "magnetic_order": "none"}, "notes_on_the_results": {"notes": ["The valence and conduction bands overlap, by at least 0.50 eV.", "When HSE06 is made self-consistent with spin–orbit coupling, any gap is still under 0.05 eV."]}, "run_times": {"this_property": ["HSE06 single point with band energies (14 atoms, 108 k-points, bands at 3 k-points): 29 s on 16 vCPUs (Intel Xeon).", "HSE06 single point (14 atoms, 108 k-points): 20 s on 16 vCPUs (Intel Xeon).", "HSE06+SOC single point (14 atoms, 108 k-points): 1.8 min on 16 vCPUs (AMD EPYC).", "Together these used 41 vCPU-minutes."]}}